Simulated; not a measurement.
{"material": "amorphous SiO₂/largely crystalline HfO₂ with an oxide layer of 50% Eu and 50% La", "family": "dipole layers between amorphous silica and largely crystalline hafnia", "design": {"dopant": "La", "codopant": "Eu", "share": 50}, "added_cations_1e14_per_cm2": {"Eu": 3.63, "La": 3.63}, "method": "Learned potentials made this structure. NEP89 quenched the two films, and PET-MAD relaxed them, and then, with every mass set to 25 u, melted the middle of the stack at 5000 K, held it at 3200 K for 4.5 ps, cooled it to 1400 K in 9 ps and then to 100 K, and relaxed it. r²SCAN in VASP at 420 eV (PAW, Γ point, dipole correction) then relaxed it for up to 12 steps, towards 0.12 eV/Å. Atoms tagged 0 stayed where the potentials put them, and those tagged 2 moved as one body. A threshold shift is the vacuum step of a blank, which is the same stack with a layer of HfO₂, less this stack's. The learned potential is poor for open 4f shells, so it melted Y in place of Eu, and only the DFT relaxation tells the two apart. There Eu is trivalent, with its 4f electrons held in the core, so their levels are left out of the gap. Our DFT code has no PAW file of Eu, Gd or Yb with 4f in the core, so VASP calculated these cells. The undoped ones are our DFT code's.", "check_against_measurements": "This method missed its check: for six elements, differences between mean shifts were 0.32 V off, where 0.25 was allowed and predicting no change gives 0.44. That supports a large change's direction, and not its size. The other quantities are unchecked. No measured shift was compared for Eu.", "limits": "There is no silicon channel, gate metal or fixed charge, and the layer was put at the interface by hand. The potentials have no explicit long-range electrostatics. PET-MAD's energies favour large dipoles more than r²SCAN's do, so it probably exaggerates differences between layers. The slab's free faces can set its gap. The melt's height is fixed by an assumed volume for each oxide, which the added thickness mostly repeats.", "note": "This is one small glass. Its step scatters from glass to glass by 0.6 to 1.2 V, depending on the layer, so only the mean of many is a prediction. A state's shares are of its weight inside VASP's PAW spheres, and another division would give other shares.", "zero_of_the_shifts": "The blank only adds HfO₂ to HfO₂, which should shift nothing, yet its vacuum step lies 0.26 ± 0.05 V from that of the stack with no layer, for an unknown cause. So the zero of these shifts is unsure by about that much, and those from the blank were mostly more negative than the measured ones.", "threshold_shift_of_all_cells_V": {"mean": -0.536, "standard_error": 0.068, "cells": 127, "mean_from_the_stack_with_no_layer": -0.275}, "r2SCAN": {"vacuum_step_hafnia_less_silica_eV": -0.458, "slab_gap_eV": 3.998, "highest_filled_state_shares": {"O": 0.91, "Si": 0.0, "Hf": 0.09, "Eu": 0.0, "La": 0.0}, "lowest_empty_state_shares": {"O": 0.16, "Si": 0.01, "Hf": 0.38, "Eu": 0.25, "La": 0.21}, "threshold_shift_V": -1.238, "largest_force_left_eV_per_angstrom": 0.295, "dopants": {"Eu": {"effective_coordination_number": 5.48, "oxygen_bond_angstrom": 2.325, "share_of_its_oxygens_on_Si": 0.29, "share_of_its_oxygens_on_Hf": 0.76}, "La": {"effective_coordination_number": 5.18, "oxygen_bond_angstrom": 2.422, "share_of_its_oxygens_on_Si": 0.41, "share_of_its_oxygens_on_Hf": 0.64}}, "Si_O_Si_bridges": 43, "oxygens_on_one_Si": 10, "O_O_bonds": 0}, "structure_from_the_learned_potentials": {"cell_angstrom": [10.5, 10.5, 29.0], "elements": "O O O O O Si Si O O O O O O O Si O O Si O O O Si Si Si Si O O Si O O O Si O Si O O O O O O O Si O O O Si O Si O O Si Si O O Si O Si O O Si Si O O O Si O Si O O Si O Si O O O O Hf Hf O Hf Hf O O O O O O O O Hf O O Hf Hf O Hf O Hf Hf O O O Hf O Hf Hf O Hf O Hf O O O O Hf O Hf Hf O Hf O Hf O Hf O O O O O O O O O O O O O O O Hf Hf Hf O O O O Eu La Eu La O Eu O La Eu O O O O O O La O O", "tags": "00010000110000011110000101110100111110010010011010111110110100111001111021121221221111122221212221111121122211212212122211121112221211222121211211111111111111111111", "positions_angstrom": [[8.595, 2.858, 5.008], [7.49, 2.323, 7.318], [4.572, 2.184, 7.602], [10.098, 3.951, 14.308], [8.938, 7.068, 8.259], [7.246, 3.088, 5.909], [4.482, 1.883, 6.013], [7.182, 4.684, 6.192], [7.551, 3.076, 11.9], [4.663, 0.186, 9.235], [0.291, 10.341, 7.672], [3.583, 8.041, 5.556], [9.866, 8.601, 5.966], [5.073, 6.066, 6.12], [10.054, 2.414, 5.61], [8.771, 5.85, 10.344], [0.086, 4.856, 11.864], [4.937, 1.733, 9.107], [4.011, 2.575, 10.141], [5.875, 2.416, 5.329], [7.478, 7.368, 6.158], [3.532, 6.531, 6.16], [8.811, 2.454, 8.24], [5.721, 8.324, 10.934], [6.568, 6.095, 6.695], [8.414, 3.578, 9.345], [2.516, 9.625, 10.357], [4.357, 4.089, 10.661], [2.935, 6.519, 7.681], [1.801, 5.392, 13.804], [10.207, 0.818, 5.272], [3.209, 9.513, 6.144], [4.305, 4.086, 12.254], [10.191, 8.775, 11.443], [0.708, 9.808, 12.174], [3.408, 5.05, 9.779], [9.095, 1.166, 9.164], [2.65, 5.409, 5.346], [6.499, 6.269, 8.316], [6.422, 1.954, 9.744], [4.184, 0.282, 5.768], [2.167, 3.931, 5.887], [0.886, 5.532, 9.343], [8.343, 9.506, 7.785], [10.048, 2.59, 7.22], [7.768, 6.669, 9.327], [3.043, 0.565, 12.606], [9.527, 10.202, 8.682], [5.969, 4.436, 10.32], [0.786, 3.398, 5.184], [0.255, 5.171, 13.471], [2.331, 9.799, 11.983], [9.741, 9.37, 10.024], [4.608, 8.183, 9.741], [10.401, 5.874, 10.595], [2.064, 4.099, 7.522], [3.684, 9.418, 9.257], [2.863, 8.451, 12.775], [1.741, 9.798, 5.548], [7.153, 3.287, 10.354], [8.673, 8.107, 6.99], [3.147, 9.31, 7.746], [0.359, 7.338, 11.129], [5.825, 9.782, 11.554], [8.834, 7.681, 13.838], [3.262, 2.797, 5.483], [2.335, 5.307, 8.592], [7.102, 7.73, 10.34], [0.14, 4.218, 17.505], [4.285, 8.033, 13.413], [4.912, 9.247, 14.314], [0.245, 10.005, 6.082], [3.928, 2.708, 23.925], [4.714, 4.519, 18.174], [2.483, 3.63, 16.137], [1.487, 2.708, 23.986], [9.28, 0.81, 19.768], [2.636, 4.457, 23.56], [9.136, 7.957, 21.972], [2.94, 5.469, 15.368], [0.048, 6.206, 22.462], [9.177, 9.712, 23.922], [5.031, 6.172, 20.267], [1.271, 0.443, 16.011], [7.313, 7.764, 19.357], [5.094, 9.716, 20.324], [10.341, 9.63, 20.409], [9.176, 2.711, 23.924], [6.735, 2.709, 23.979], [2.635, 0.957, 23.559], [6.416, 0.959, 22.161], [10.388, 6.347, 20.173], [7.882, 4.458, 23.553], [3.666, 4.388, 19.928], [1.486, 9.705, 23.985], [0.049, 2.709, 22.456], [9.139, 0.965, 21.968], [1.068, 2.247, 16.972], [3.692, 0.961, 19.683], [6.86, 6.264, 16.611], [2.646, 2.719, 19.964], [0.082, 1.157, 18.297], [2.635, 7.956, 23.562], [5.198, 7.37, 12.194], [0.819, 5.966, 18.293], [5.298, 6.209, 22.452], [6.412, 4.459, 22.162], [7.883, 7.958, 23.554], [5.272, 2.817, 20.307], [7.034, 1.32, 15.841], [3.888, 0.959, 21.974], [4.313, 6.816, 14.498], [6.736, 6.21, 23.977], [3.929, 9.711, 23.931], [9.318, 7.993, 19.734], [3.887, 7.963, 21.975], [6.172, 6.278, 18.526], [7.885, 0.959, 23.551], [1.164, 0.958, 22.17], [0.051, 9.706, 22.455], [5.011, 0.658, 18.17], [7.076, 3.002, 19.344], [6.702, 2.794, 17.317], [5.298, 2.709, 22.453], [7.259, 0.942, 19.501], [9.101, 1.524, 15.925], [8.958, 2.77, 19.9], [1.162, 4.46, 22.174], [1.488, 6.206, 23.992], [3.931, 6.209, 23.928], [2.465, 5.952, 19.47], [6.736, 9.71, 23.98], [10.24, 7.639, 17.911], [8.657, 9.71, 18.533], [9.133, 4.465, 21.969], [3.884, 4.463, 21.972], [9.177, 6.208, 23.933], [6.864, 9.996, 16.664], [1.164, 7.953, 22.173], [6.471, 9.714, 18.729], [5.297, 9.71, 22.456], [4.426, 3.032, 16.727], [4.741, 4.412, 15.328], [6.414, 7.96, 22.163], [9.977, 6.539, 13.919], [2.103, 6.513, 16.793], [3.584, 8.001, 19.767], [8.44, 4.5, 16.48], [9.871, 9.9, 16.69], [3.466, 10.188, 16.569], [7.288, 0.814, 13.94], [8.83, 2.32, 13.544], [2.717, 9.861, 19.002], [6.034, 5.006, 13.446], [6.497, 8.115, 15.577], [7.376, 3.403, 14.719], [2.928, 1.765, 17.634], [8.984, 8.577, 12.495], [7.564, 4.896, 18.795], [5.09, 8.137, 17.921], [7.386, 6.947, 13.877], [5.229, 1.021, 12.81], [4.946, 1.5, 15.477], [8.813, 8.613, 15.171]]}, "structure_after_r2SCAN": {"cell_angstrom": [10.5, 10.5, 29.0], "elements": "O O O O O Si Si O O O O O O O Si O O Si O O O Si Si Si Si O O Si O O O Si O Si O O O O O O O Si O O O Si O Si O O Si Si O O Si O Si O O Si Si O O O Si O Si O O Si O Si O O O O Hf Hf O Hf Hf O O O O O O O O Hf O O Hf Hf O Hf O Hf Hf O O O Hf O Hf Hf O Hf O Hf O O O O Hf O Hf Hf O Hf O Hf O Hf O O O O O O O O O O O O O O O Hf Hf Hf O O O O Eu La Eu La O Eu O La Eu O O O O O O La O O", "tags": "00010000110000011110000101110100111110010010011010111110110100111001111021121221221111122221212221111121122211212212122211121112221211222121211211111111111111111111", "positions_angstrom": [[8.595, 2.858, 5.008], [7.49, 2.323, 7.318], [4.572, 2.184, 7.602], [10.183, 3.964, 14.264], [8.938, 7.068, 8.259], [7.246, 3.088, 5.909], [4.482, 1.883, 6.013], [7.182, 4.684, 6.192], [7.532, 3.134, 11.876], [4.652, 0.191, 9.21], [0.291, 10.341, 7.672], [3.583, 8.041, 5.556], [9.866, 8.601, 5.966], [5.073, 6.066, 6.12], [10.054, 2.414, 5.61], [8.766, 5.857, 10.358], [0.168, 4.851, 11.816], [4.927, 1.733, 9.107], [3.999, 2.578, 10.132], [5.875, 2.416, 5.329], [7.478, 7.368, 6.158], [3.532, 6.531, 6.16], [8.811, 2.454, 8.24], [5.762, 8.373, 10.898], [6.568, 6.095, 6.695], [8.412, 3.593, 9.328], [2.516, 9.611, 10.342], [4.351, 4.09, 10.657], [2.935, 6.519, 7.681], [1.909, 5.374, 13.797], [10.207, 0.818, 5.272], [3.209, 9.513, 6.144], [4.362, 4.053, 12.249], [10.225, 8.745, 11.414], [0.742, 9.737, 12.197], [3.376, 5.05, 9.802], [9.086, 1.167, 9.164], [2.65, 5.409, 5.346], [6.499, 6.269, 8.316], [6.415, 1.967, 9.735], [4.184, 0.282, 5.768], [2.167, 3.931, 5.887], [0.86, 5.513, 9.284], [8.343, 9.506, 7.785], [10.048, 2.59, 7.22], [7.772, 6.677, 9.326], [3.056, 0.535, 12.582], [9.527, 10.202, 8.682], [5.949, 4.449, 10.26], [0.786, 3.398, 5.184], [0.371, 5.159, 13.424], [2.358, 9.756, 11.973], [9.778, 9.396, 10.023], [4.627, 8.183, 9.726], [10.41, 5.861, 10.557], [2.064, 4.099, 7.522], [3.691, 9.411, 9.252], [2.938, 8.402, 12.717], [1.741, 9.798, 5.548], [7.139, 3.312, 10.326], [8.673, 8.107, 6.99], [3.147, 9.31, 7.746], [0.397, 7.329, 11.04], [5.804, 9.846, 11.486], [8.925, 7.636, 13.791], [3.262, 2.797, 5.483], [2.335, 5.307, 8.592], [7.146, 7.815, 10.271], [0.348, 4.199, 17.446], [4.366, 8.036, 13.377], [4.957, 9.271, 14.274], [0.245, 10.005, 6.082], [4.045, 2.705, 23.848], [4.92, 4.512, 18.116], [2.695, 3.623, 16.093], [1.604, 2.704, 23.909], [9.437, 0.8, 19.707], [2.753, 4.454, 23.483], [9.253, 7.953, 21.895], [3.087, 5.459, 15.327], [0.165, 6.203, 22.385], [9.294, 9.709, 23.845], [5.205, 6.145, 20.204], [1.512, 0.522, 16.02], [7.498, 7.739, 19.291], [5.274, 9.718, 20.252], [10.497, 9.628, 20.343], [9.293, 2.708, 23.847], [6.852, 2.706, 23.902], [2.752, 0.953, 23.482], [6.533, 0.956, 22.084], [10.54, 6.338, 20.116], [7.999, 4.455, 23.476], [3.841, 4.381, 19.86], [1.604, 9.702, 23.908], [0.166, 2.705, 22.379], [9.256, 0.962, 21.891], [1.37, 2.272, 17.03], [3.906, 0.982, 19.62], [7.059, 6.197, 16.583], [2.802, 2.73, 19.872], [0.186, 1.204, 18.213], [2.752, 7.952, 23.485], [5.319, 7.406, 12.174], [0.978, 5.944, 18.262], [5.414, 6.206, 22.375], [6.529, 4.456, 22.085], [8.0, 7.955, 23.477], [5.419, 2.779, 20.231], [7.175, 1.304, 15.727], [4.005, 0.956, 21.897], [4.411, 6.83, 14.471], [6.853, 6.206, 23.9], [4.046, 9.708, 23.854], [9.493, 7.99, 19.672], [4.004, 7.96, 21.898], [6.376, 6.238, 18.488], [8.002, 0.956, 23.474], [1.281, 0.955, 22.093], [0.168, 9.703, 22.378], [5.219, 0.608, 18.101], [7.241, 2.976, 19.29], [6.894, 2.752, 17.252], [5.415, 2.705, 22.376], [7.428, 0.931, 19.434], [9.207, 1.423, 15.706], [9.105, 2.75, 19.865], [1.279, 4.456, 22.097], [1.606, 6.203, 23.915], [4.048, 6.206, 23.851], [2.616, 5.897, 19.428], [6.853, 9.706, 23.903], [10.449, 7.637, 17.875], [8.821, 9.692, 18.492], [9.25, 4.462, 21.892], [4.002, 4.46, 21.895], [9.294, 6.205, 23.856], [7.028, 10.001, 16.61], [1.281, 7.95, 22.096], [6.66, 9.704, 18.662], [5.414, 9.706, 22.379], [4.651, 3.068, 16.658], [4.904, 4.432, 15.256], [6.53, 7.957, 22.086], [10.114, 6.546, 13.83], [2.291, 6.477, 16.78], [3.716, 7.988, 19.664], [8.619, 4.447, 16.408], [10.03, 9.936, 16.605], [3.692, 10.217, 16.505], [7.324, 0.805, 13.815], [9.002, 2.229, 13.41], [2.9, 9.919, 18.911], [6.183, 4.946, 13.387], [6.576, 8.076, 15.56], [7.512, 3.342, 14.659], [3.222, 1.81, 17.624], [9.001, 8.519, 12.431], [7.744, 4.857, 18.753], [5.299, 8.11, 17.824], [7.508, 6.852, 13.838], [5.242, 1.087, 12.783], [5.095, 1.517, 15.404], [8.925, 8.568, 15.113]]}, "run_times": ["melt and quench of 2 cells with the learned potential PET-MAD, 64 runs (164 atoms): 2,066 to 4,894 s each on 4 vCPUs (AMD EPYC, Intel Xeon).", "r²SCAN relaxation in VASP, 127 runs (164 atoms): 2,316 to 6,812 s each on 16 vCPUs (AMD EPYC, Intel Xeon).", "HSE06 single point in VASP, 4 runs (164 atoms): 1,960 to 2,099 s each on 16 vCPUs (AMD EPYC)."]}